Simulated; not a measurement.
{"series": "Films of YSi (CrB type) with diffuse faces", "what_changes": "the face and the current's direction", "about": "These values are gathered from the members' own records, and the series may have further members that aren't given here. A pair of members is compared in the methods that have both. The methods disagree on it if two put it in opposite orders, each by more than any stated margin, and it's otherwise too close to tell if one is within that margin. Signs are counted likewise. A percentage is null where the mean size is within the margin. Agreement between methods doesn't show that they're right.", "quantities": [{"quantity": "the resistivity at 10 nm and 295 K, in µΩ cm", "methods_and_checks": ["Plane-wave PAW DFT, on perfect crystals, each at its functional's own 0 K lattice. Each film or square line is a flawless single crystal at 295 K, with the bulk's bands, and with walls that are assumed to scatter every electron diffusely. Grain boundaries, liners, surface states and confinement are left out, so the narrowest widths only show that model's limit. It's solved in the relaxation-time approximation, in which each state takes the transport time of the nearest patch of the Fermi surface in the bulk's full Boltzmann solution for scattering by phonons. A mean is over 192 evenly spread orientations, as for long grains in series. This model passed its lab check on elemental metals' films. With diffuse faces the main method differed from 16 measured rises in resistivity of thin single-crystal films, of 6 elemental metals and nearly all from one laboratory, by 39% on average (12 too low), where our limit for passing is 50%, and gave about half of the one magnet's. It differed from 12 less certain values by a factor of 1.5 on average. An earlier study of this model missed a stricter limit on more films. Lines are unchecked. No compound has a firm check. The indices count a conventional cell whose a, b and c are 4.28, 10.56 and 3.84 Å."], "members": [{"member": "(001), with the current along [100]", "r²SCAN": 119.0, "PBEsol": 109.0, "RPBE": 119.0, "r²SCAN with spin–orbit coupling": 119.0}, {"member": "(001), with the current at right angles to [100]", "r²SCAN": 68.2, "PBEsol": 63.2, "RPBE": 69.5, "r²SCAN with spin–orbit coupling": 68.1}, {"member": "(100), with the current along [001]", "r²SCAN": 13.2, "PBEsol": 12.7, "RPBE": 13.6, "r²SCAN with spin–orbit coupling": 13.2}, {"member": "(100), with the current at right angles to [001]", "r²SCAN": 47.8, "PBEsol": 45.1, "RPBE": 49.6, "r²SCAN with spin–orbit coupling": 47.9}, {"member": "(010), with the current along [001]", "r²SCAN": 14.5, "PBEsol": 13.8, "RPBE": 14.9, "r²SCAN with spin–orbit coupling": 14.5}, {"member": "(010), with the current at right angles to [001]", "r²SCAN": 100.0, "PBEsol": 92.0, "RPBE": 101.0, "r²SCAN with spin–orbit coupling": 100.0}, {"member": "(110), with the current along [001]", "r²SCAN": 13.5, "PBEsol": 12.9, "RPBE": 13.9, "r²SCAN with spin–orbit coupling": 13.5}, {"member": "(110), with the current at right angles to [001]", "r²SCAN": 56.3, "PBEsol": 52.9, "RPBE": 58.0, "r²SCAN with spin–orbit coupling": 56.4}, {"member": "(101), with the current along [10-1]", "r²SCAN": 68.8, "PBEsol": 63.1, "RPBE": 69.0, "r²SCAN with spin–orbit coupling": 68.8}, {"member": "(101), with the current at right angles to [10-1]", "r²SCAN": 61.3, "PBEsol": 56.9, "RPBE": 62.5, "r²SCAN with spin–orbit coupling": 61.3}, {"member": "(011), with the current along [100]", "r²SCAN": 118.0, "PBEsol": 107.0, "RPBE": 117.0, "r²SCAN with spin–orbit coupling": 118.0}, {"member": "(011), with the current at right angles to [100]", "r²SCAN": 58.8, "PBEsol": 54.5, "RPBE": 59.9, "r²SCAN with spin–orbit coupling": 58.8}, {"member": "(111), with the current along [1-10]", "r²SCAN": 66.5, "PBEsol": 61.5, "RPBE": 67.6, "r²SCAN with spin–orbit coupling": 66.5}, {"member": "(111), with the current at right angles to [1-10]", "r²SCAN": 60.7, "PBEsol": 55.8, "RPBE": 61.0, "r²SCAN with spin–orbit coupling": 60.7}], "agreement": {"margin": 0.6, "all methods": {"on_each_member's_sign": {"agree": 14, "disagree": 0}, "on_each_pair's_order": {"agree": 88, "disagree": 0, "too_close_to_tell": 3}}, "PBEsol against r²SCAN": {"on_each_member's_sign": {"agree": 14, "disagree": 0}, "on_each_pair's_order": {"agree": 88, "disagree": 0, "too_close_to_tell": 3}, "mean_difference": -4.73, "mean_absolute_difference_as_percent_of_the_mean_size": 7.6, "mean_absolute_difference_in_changes_between_members_as_percent_of_their_mean_size": 9.6}, "RPBE against r²SCAN": {"on_each_member's_sign": {"agree": 14, "disagree": 0}, "on_each_pair's_order": {"agree": 88, "disagree": 0, "too_close_to_tell": 3}, "mean_difference": 0.707, "mean_absolute_difference_as_percent_of_the_mean_size": 1.4, "mean_absolute_difference_in_changes_between_members_as_percent_of_their_mean_size": 2.2}, "r²SCAN with spin–orbit coupling against r²SCAN": {"on_each_member's_sign": {"agree": 14, "disagree": 0}, "on_each_pair's_order": {"agree": 88, "disagree": 0, "too_close_to_tell": 3}, "mean_difference": 0.00714, "mean_absolute_difference_as_percent_of_the_mean_size": 0.0, "mean_absolute_difference_in_changes_between_members_as_percent_of_their_mean_size": 0.1}}}]}